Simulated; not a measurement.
{"formula": "Ba3Zn2Bi4", "space_group": "C2/m", "property": "optical response and colour of a metal", "method": {"name": "r²SCAN+rVV10", "program": "dft", "known_error": "In our tests on 21 metals, its reflectance near 633 nm missed the measured one by 4 percentage points in the median, but by 19 to 28 in copper, TiN and AuAl₂, and in an earlier test by 38 in VN."}, "notes": ["The spectrum is that of independent particles, without local fields or spin–orbit coupling. The free electrons' damping isn't calculated, but taken as 0.1 eV. The transitions between bands are smeared by 0.1 eV, and their lifetimes, which would smooth peaks and dips, are left out.", "A reflectance is a flat surface's at normal incidence, and the colour is that of its mirror reflection in daylight. They and ε are means over polarisations. The film is free-standing and has that mean ε, and the sunlight is AM1.5G. The sphere is far smaller than the wavelength, and a value for a range is a mean over photon energy.", "The lowest plasmon is taken as the first energy at which ε₁ rises through zero with an ε₂ under 2, or under 5 if that zero is sharp. The strongest peak of energy loss can lie far higher. Over 8 eV ε₁ often grazes zero, so the plasmon can be many eV wide, and another zero could have counted. Its energy hasn't been tested against measurement."], "structure": {"cell": {"a": 17.906, "b": 4.893, "c": 7.769, "beta": 112.7}, "sites": [["Ba", "2a", 0, 0, 0], ["Ba", "4i", 0.1435, 0, 0.6076], ["Zn", "4i", 0.3346, 0, 0.039], ["Bi", "4i", 0.2069, 0, 0.1734], ["Bi", "4i", 0.4978, 0, 0.3061]], "relaxed_in": "r²SCAN+rVV10", "starting_structure": "a calculated one from the Open Quantum Materials Database"}, "values": {"unscreened_plasma_energy_of_free_electrons_eV": 1.64, "least_unscreened_plasma_energy_over_polarisations_eV": 0.54, "polarisation_of_plasmon_and_onset": "in the direction in which the crystal conducts best", "lowest_plasmon_eV": 10.64, "interband_onset_eV": null, "reflectance_percent": {"450 nm": 46, "550 nm": 44, "633 nm": 45, "650 nm": 45}, "permittivity_at_633_nm": {"ε1": 18, "ε2": 15}, "interband_ε2": {"0.5 eV": 2.7, "0.75 eV": 3.9, "1 eV": 3.8, "1.25 eV": 3.9, "1.5 eV": 5.7, "2 eV": 16, "3 eV": 16, "5 eV": 6.0}, "colour_CIELAB": {"L*": 73, "a*": 2, "b*": -1, "C*": 2}, "sunlight_absorbed_by_an_opaque_piece_percent": 60, "daylight_through_a_10_nm_film_percent": 26, "width_of_hyperbolic_range_eV": 0.22, "absorption_of_a_small_sphere_in_water_um2_per_um3": {"400 to 700 nm": 9.6, "700 to 1350 nm": 2.1}, "mean_interband_ε2_from_800_to_2500_nm": 4.0}, "ground_state": {"method": "r²SCAN+rVV10", "program": "dft", "energy_above_hull_meV_per_atom": 20, "magnetic_order": "none"}, "notes_on_the_results": {"notes": ["The free electrons' plasma energy is 1.64 eV (2.2 along c, 1.7 along b and 0.5 perpendicular to the bc plane). The plasmon is given for light polarised in the direction in which the crystal conducts best. That polarisation's ε₁ first rises through zero at 0.61 eV, but with an ε₂ of 4.9 that is too damped to count as a plasmon. With such a loss a zero counts only if its width is under a fifth of its energy, and this one's width is 0.18 eV, which depends on the assumed damping. The lowest zero that is sharp, or has little loss, is the plasmon at 10.64 eV.", "Up to 8 eV, the mean ε₂ of the transitions between bands has local peaks of 18 at 2.1 eV and 17 at 3.1 eV. For light polarised in the direction in which the crystal conducts best, the ε₂ of the transitions between bands is already over 1 at 0.3 eV, the lowest energy that is looked at, so no onset is given. A clear window, in which it stays under 1 just above the plasmon, is looked for only where the plasmon lies under 5 eV.", "At 633 nm, by axis, ε is 14 + 10i at 9° from c, 17 + 15i along b and 22 + 20i nearly perpendicular to the bc plane. Depending on the polarisation, the reflectance runs from 40 to 51%, a contrast of 11 points.", "Between 0.5 and 5 eV, a small sphere of it in water absorbs with its most prominent peak at 0.56 eV, where its cross-section for each volume is 4.9 μm² per μm³ and ε is −3.4 + 5.4i for the polarisation that absorbs most. By 5 eV that cross-section has risen further, to 88. The sphere's plasmon needs ε₁ near −3.5 and a small ε₂.", "From 0.3 eV, the lowest energy that is looked at, to 0.52 eV the crystal is hyperbolic: ε₁ is negative for one polarisation and positive for another, and in both larger in size than ε₂. The loss matters least at 0.35 eV, where ε is −32 + 16i along c and 14 + 2.4i perpendicular to the bc plane. Its upper end is set by the negative ε₁, and just beyond it ε is −5.7 + 6.0i along c."]}, "run_times": {"this_property": ["r²SCAN+rVV10 single point with independent-particle optics (9 atoms, 192 k-points, 96-point k-mesh for the optics, 157 bands, k·p interpolation between the k-points): 48 s on 16 vCPUs (AMD EPYC)."]}}